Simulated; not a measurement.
{"formula": "AlTi7N8", "space_group": "Fm-3m", "property": "shifts of the vibrations at Γ with pressure", "method": {"name": "harmonic modes at Γ, from force constants by perturbation theory in r²SCAN, in cells with 2% less and more volume, with the shape and atoms relaxed", "program": "The DFT code, with our own scripts for the modes and their slopes", "known_error": "In our only test on a metal, Sb, the slope was nearly twice the measured one, while in 14 insulators without moments, half of 62 measured slopes, all under 10 cm⁻¹ per GPa, were met within 0.4."}, "notes": ["A Grüneisen parameter is −d ln ν/d ln V, and a slope is that times the frequency over the bulk modulus, both at zero pressure and 0 K.", "In our tests, two codes' Grüneisen parameters differed by up to 0.15 for lines above 170 cm⁻¹, and mostly by up to 0.4 for those from 90 to 150, and none under 90 was compared.", "The k-points can move a metal's low modes far: in our tests a denser mesh raised one by half in one metal, and made a large imaginary one real in another."], "caution": "Some of these results are doubtful; see the notes after them.", "values": {"highest_mode_slope_cm-1_per_GPa": 2.8, "highest_mode_gruneisen_parameter": 1.27, "least_gruneisen_parameter_of_modes_from_50_cm-1": 1.1, "modes": [{"frequency_cm-1": 197, "symmetry": "T2u", "allowed_in": "neither Raman nor infrared", "gruneisen_parameter": 3.03, "slope_cm-1_per_GPa": 2.0, "kinetic_energy_and_motion": "Ti 100%"}, {"frequency_cm-1": 199, "symmetry": "Eu", "allowed_in": "neither Raman nor infrared", "gruneisen_parameter": 3.22, "slope_cm-1_per_GPa": 2.2, "kinetic_energy_and_motion": "Ti 100%"}, {"frequency_cm-1": 212, "symmetry": "T1u", "allowed_in": "infrared", "gruneisen_parameter": 3.17, "slope_cm-1_per_GPa": 2.3, "kinetic_energy_and_motion": "Ti 76%, Al 24%"}, {"frequency_cm-1": 264, "symmetry": "T1u", "allowed_in": "infrared", "gruneisen_parameter": 1.33, "slope_cm-1_per_GPa": 1.2, "kinetic_energy_and_motion": "Ti 90%"}, {"frequency_cm-1": 274, "symmetry": "T2u", "allowed_in": "neither Raman nor infrared", "gruneisen_parameter": 1.1, "slope_cm-1_per_GPa": 1.0, "kinetic_energy_and_motion": "Ti 93%"}, {"frequency_cm-1": 276, "symmetry": "A2u", "allowed_in": "neither Raman nor infrared", "gruneisen_parameter": 2.32, "slope_cm-1_per_GPa": 2.2, "kinetic_energy_and_motion": "Ti 100%"}, {"frequency_cm-1": 295, "symmetry": "T1u", "allowed_in": "infrared", "gruneisen_parameter": 1.69, "slope_cm-1_per_GPa": 1.7, "kinetic_energy_and_motion": "Ti 96%"}, {"frequency_cm-1": 408, "symmetry": "T1u", "allowed_in": "infrared", "gruneisen_parameter": 1.66, "slope_cm-1_per_GPa": 2.3, "kinetic_energy_and_motion": "Al 62%, Ti 38%"}, {"frequency_cm-1": 459, "symmetry": "Eg", "allowed_in": "Raman", "gruneisen_parameter": 1.92, "slope_cm-1_per_GPa": 3.0, "kinetic_energy_and_motion": "N 100%"}, {"frequency_cm-1": 518, "symmetry": "T1u", "allowed_in": "infrared", "gruneisen_parameter": 2.05, "slope_cm-1_per_GPa": 3.6, "kinetic_energy_and_motion": "N 80%, Ti 18%; stretches Ti–N"}, {"frequency_cm-1": 545, "symmetry": "T1u", "allowed_in": "infrared", "gruneisen_parameter": 1.92, "slope_cm-1_per_GPa": 3.6, "kinetic_energy_and_motion": "N 90%; stretches Ti–N"}, {"frequency_cm-1": 553, "symmetry": "T2u", "allowed_in": "neither Raman nor infrared", "gruneisen_parameter": 1.93, "slope_cm-1_per_GPa": 3.7, "kinetic_energy_and_motion": "N 93%; stretches Ti–N"}, {"frequency_cm-1": 555, "symmetry": "T1g", "allowed_in": "neither Raman nor infrared", "gruneisen_parameter": 1.74, "slope_cm-1_per_GPa": 3.3, "kinetic_energy_and_motion": "N 100%; stretches Ti–N"}, {"frequency_cm-1": 559, "symmetry": "T2g", "allowed_in": "Raman", "gruneisen_parameter": 1.7, "slope_cm-1_per_GPa": 3.2, "kinetic_energy_and_motion": "N 100%; stretches Ti–N"}, {"frequency_cm-1": 585, "symmetry": "T1u", "allowed_in": "infrared", "gruneisen_parameter": 1.54, "slope_cm-1_per_GPa": 3.1, "kinetic_energy_and_motion": "N 98%; stretches Ti–N"}, {"frequency_cm-1": 631, "symmetry": "T2g", "allowed_in": "Raman", "gruneisen_parameter": 1.49, "slope_cm-1_per_GPa": 3.2, "kinetic_energy_and_motion": "N 100%; stretches Ti–N"}, {"frequency_cm-1": 635, "symmetry": "A1g", "allowed_in": "Raman", "gruneisen_parameter": 1.27, "slope_cm-1_per_GPa": 2.8, "kinetic_energy_and_motion": "N 100%"}], "bulk_modulus_GPa": 292}, "structure": {"cell": {"a": 8.427}, "sites": [["Al", "4a", 0, 0, 0], ["Ti", "4b", 0.5, 0.5, 0.5], ["Ti", "24d", 0, 0.25, 0.25], ["N", "8c", 0.25, 0.25, 0.25], ["N", "24e", 0.2422, 0, 0]], "relaxed_in": "r²SCAN", "starting_structure": "an ordered model of a disordered alloy, made by putting other elements into a structure from the Materials Project or the Crystallography Open Database and relaxing it with the learned potential PET-OMat"}, "ground_state": {"method": "r²SCAN", "program": "dft", "energy_above_hull_meV_per_atom": 72, "magnetic_order": "none"}, "notes_on_the_results": {"notes": ["If it's really a metal, free electrons largely hide the infrared lines.", "Its harmonic spectrum, by frozen waves, has a mode of 60i cm⁻¹ at X, so the crystal may distort at 0 K, and all of this is for the undistorted structure."]}, "run_times": {"this_property": ["r²SCAN relaxation in a fixed cell, 3 runs (16 atoms, 9×9×9 k-mesh): from 8 s (2 steps) to 11 s (3 steps) on 16 vCPUs (AMD EPYC), summing to 28 s.", "r²SCAN DFPT Γ-point phonons with their ground state, 3 runs (16 atoms, 9×9×9 k-mesh): 20 to 21 min each on 16 vCPUs (AMD EPYC), summing to 61 min.", "Together these used 16 vCPU-hours."]}}